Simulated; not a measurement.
{"formula": "MgHf3Co4", "space_group": "R-3m", "property": "orbital make-up of the electronic states", "method": {"name": "r²SCAN, with Löwdin's projections of the states", "program": "our DFT code", "known_error": "In our tests on 61 crystals, our DFT code and VASP agreed within 0.05 eV on a centre and 1 point on a share nine times in ten, but another choice of orbitals often changes a share by 10 to 60% of itself, and typically moves a centre by 0.1 eV, or by 0.3 for an early metal's d and 0.7 for a metal's p."}, "notes": ["Our DFT code projects the states on free atoms' orbitals, made orthogonal by Löwdin's method, and our own script averages over energy, so counts and shares are approximate.", "A shell's centre is the mean energy of the middle 80% of its filled states, over all its element's atoms, and its marks are the means around their 10% and 90% points. Its count includes its share of the bonds, so a formally empty shell has one too.", "Energies are from the Fermi level, and states are counted down to −12 eV, or −17 for Hf 5d. A shell may have gaps between its marks, so its centre is a mean and needn't be a level. Weight in a distant band can pull a mark far out, and the centre too.", "Densities of states are of both spins, and are converged to about 5%, except beside narrow peaks and in dips. Those at the Fermi level are averaged over about 0.1 eV, so beside a steep edge they take in its tail.", "The rest of the states lies in shells that aren't named, such as most elements' outer s, or in no orbital, as between the atoms. Most metals' empty p shells aren't projected on, so their neighbours' counts and shares take in part of that weight.", "These states are calculated without spin–orbit coupling, which would split Hf 5d.", "The remaining notes are on the crystal's structure and ground state.", "r²SCAN puts the magnetic metals Cr, Fe and Co too low in energy beside many of their compounds, so one that has been made can seem unstable, most of all where that element is among its competing phases.", "r²SCAN can give a metal moments that are too large, or that the real one lacks, and can choose the wrong order."], "values": {"filled_shells": {"Hf 5d": {"electrons_per_atom": 3.3, "centre_eV": -2.41, "lower_mark_eV": -4.2, "upper_mark_eV": -0.7}, "Co 3d": {"electrons_per_atom": 7.9, "centre_eV": -1.94, "lower_mark_eV": -3.3, "upper_mark_eV": -0.9}}, "states_at_the_fermi_level_per_eV_per_atom": 0.34, "mean_states_per_eV_per_atom_in_ranges_from_the_fermi_level": {"−1.5 to 0 eV": 1.14, "−0.3 to 0 eV": 0.38, "0 to 0.3 eV": 0.3, "0 to 1.5 eV": 0.53}, "shares_at_the_fermi_level_percent": {"Hf 5d": 41, "Co 3d": 26, "the rest": 33}, "states_at_the_fermi_level_per_eV_per_atom_of_its_element": {"Hf 5d": 0.37, "Co 3d": 0.18}}, "structure": {"cell": {"a": 4.409, "c": 21.627}, "sites": [["Mg", "3a", 0, 0, 0], ["Hf", "3b", 0, 0, 0.5], ["Hf", "6c", 0, 0, 0.2546], ["Co", "6c", 0, 0, 0.1275], ["Co", "6c", 0, 0, 0.3779]], "relaxed_in": "r²SCAN", "starting_structure": "a guess, made by putting other elements into a known structure and scaling its cell"}, "ground_state": {"method": "r²SCAN", "program": "our DFT code", "energy_above_hull_meV_per_atom": 16, "magnetic_order": "ferromagnetic"}, "notes_on_the_results": {"notes": ["Within 1.5 eV of the Fermi level the density of states, per eV and atom and averaged over about 0.1 eV, is highest (1.92) at the lower end of that range. Within 1.5 eV of the Fermi level it is lowest (0.28) at +0.35 eV."]}, "run_times": {"this_property": ["Our DFT code, r²SCAN single point with density of states (8 atoms, 10×10×10 k-mesh, 18×18×18 k-mesh for the density of states, spin-polarised): 81 s on 16 vCPUs (AMD EPYC)."]}}